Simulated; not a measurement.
{"formula": "Cd2Si2AsP3", "space_group": "C2", "property": "point defect", "of": {"defect": "Al on Si's site"}, "method": {"name": "r²SCAN supercell at one k-point, searched from several starting structures in PBEsol, corrected for its size, and set against HSE06's band edges", "program": "VASP 6.6.1, with our DFT code for the band edges and the permittivity, and pydefect 0.10.1 for the correction", "known_error": "Twenty-four acceptors' levels were 0.26 eV from measured ones on average, and mostly too deep; formation energies were 0.5 eV off for Schottky and Frenkel pairs, nearly all in halides, and a like calculation of neutral oxygen vacancies was 0.8 eV off."}, "notes": ["Charges from +1 to −1 were calculated, in a supercell of 48 atoms whose images lie 10.5 Å apart. There, at one mean-value k-point, away from Γ, VASP relaxed ten defect structures with PBEsol, and then, with r²SCAN, the best at each charge that the defect held. A relaxation stops, often at its first step in the second functional, once it is predicted to gain under 4 meV more in the first or 8 meV in the second, and that gain is counted. One that runs out of steps may have up to 50 meV left. The size correction (after Kumagai and Oba) uses a static permittivity of 12.1 to 12.8 by axis.", "Only the nearest neighbours are listed, so longer bonds may be left out.", "The remaining notes are on the crystal's structure and ground state.", "The gap in r²SCAN is typically 20 to 30% too narrow, by our tests."], "caution": "Some of these results are doubtful; see the notes after them.", "structure": {"cell": {"a": 12.007, "b": 5.73, "c": 5.77, "beta": 118.15}, "sites": [["Cd", "4c", 0.1289, 0, 0.8713], ["Si", "4c", 0.1271, 0.4871, 0.3822], ["As", "2a", 0, 0.7016, 0], ["P", "2b", 0, 0.2861, 0.5], ["P", "4c", 0.2497, 0.2394, 0.2969]], "relaxed_in": "r²SCAN", "starting_structure": "a calculated one from the Open Quantum Materials Database"}, "values": {"host_band_gap_eV": 1.91, "stable_charges": [0, -1], "transition_levels": [{"charges": "0/-1", "above_valence_band_eV": 0.03, "below_conduction_band_eV": 1.88, "kind": "shallow acceptor"}], "formation_energy_with_fermi_level_at_valence_band_top_eV": {"0": 1.2, "-1": 1.23}, "formation_energy_with_fermi_level_in_mid_gap_eV": 0.27, "growth_for_these_energies": {"favours_the_defect": "most", "chemical_potentials_from_elements_at_0_K_eV": {"Al": -1.21, "Si": -0.37}, "in_equilibrium_with": ["solid CdSiAs₂ from the Materials Project", "solid CdSiP₂ from the Materials Project", "solid AlP from the Materials Project", "solid Cd₃As₂ from the Materials Project", "solid CdAs₂ from the Materials Project"]}}, "ground_state": {"method": "r²SCAN", "program": "our DFT code", "energy_above_hull_meV_per_atom": 3, "magnetic_order": "none"}, "notes_on_the_results": {"notes": ["Aligned by the mean electrostatic potential, HSE06's valence-band top lies 0.27 eV below r²SCAN's, and its conduction-band bottom 0.10 eV above r²SCAN's, whose gap is 1.53 eV with the supercell's settings. Unless it is said below, a deep level stays put while those edges move, so its depth changes by that edge's shift.", "The level (0/−1) is shallow: no deeper state of its hole was found by a search that began in PBEsol, and a hydrogen-like model with a calculated band mass of 0.32 free-electron masses binds it by roughly 0.028 eV.", "At a charge of −1, it has 3 P at 2.34 Å and 1 As at 2.42 Å, where Si had 3 P at 2.26 Å and 1 As at 2.35 Å.", "These energies put the crystal 3 meV per atom above its competing phases of other formulas, which is within the functional's error, so it is taken as level with them, which narrows the chemical potentials' range or fixes them.", "With the Fermi level at the valence-band top, the formation energy is 2.29 eV at a charge of +1. By these runs that charge is never stable, and in a larger cell the defect may not keep it.", "With the Fermi level less than 0.68 eV below the conduction-band bottom its energy is below zero, so it would form until it had pushed the Fermi level back."]}, "run_times": {"this_property": ["Our DFT code, r²SCAN single point (8 atoms, 60 k-points): 8 s on 4 vCPUs (AMD EPYC).", "Our DFT code, HSE06 single point with band energies (8 atoms, 60 k-points, bands at 5 k-points): 96 s on 16 vCPUs (AMD EPYC).", "Our DFT code, r²SCAN single point with band energies (8 atoms, 5×5×5 k-mesh, bands at 4 k-points): 11 s on 4 vCPUs (AMD EPYC).", "Our DFT code, r²SCAN DFPT Γ-point phonons, permittivity and Born charges with their ground state (8 atoms, 96 k-points, further k-points of its own for the field's response): 45 s on 16 vCPUs (AMD EPYC).", "pydefect, finite-size charge corrections, 9 runs: 2 to 3 s each on 4 vCPUs, summing to 20 s.", "Its runs, timed or not, include those on the perfect crystal, and any on an element, but not those behind its hull of competing phases."]}}